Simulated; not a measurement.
{"formula": "Ge2S3", "space_group": "Pnma", "property": "point defect", "of": {"defect": "Ge vacancy", "site": ["Ge", "4c", 0.0546, 0.25, 0.1631]}, "method": {"name": "r²SCAN+rVV10 supercell at one k-point, searched from several starting structures in PBEsol, corrected for its size, and set against HSE06's band edges", "program": "VASP 6.6.1, with our DFT code for the band edges and the permittivity, and pydefect 0.10.1 for the correction"}, "notes": ["Charges from +2 to −2 were calculated, in a supercell of 80 atoms whose images lie 11.2 Å apart. There, at one mean-value k-point, away from Γ, VASP relaxed 17 defect structures with PBEsol, and then, with r²SCAN+rVV10, the best at each charge that the defect held. A relaxation stops, often at its first step in the second functional, once it is predicted to gain under 4 meV more in the first or 8 meV in the second, and that gain is counted. One that runs out of steps may have up to 50 meV left. The size correction (after Kumagai and Oba) uses a static permittivity of 13 to 21 by axis. Of two sites it is on the one that is lowest at a charge of 0, by 0.23 eV in PBEsol. Its other charges were started only there, and on another site its levels may differ.", "Two or more of the vacancy's holes can bond the anions around it in many ways, and the search began from few of those. In our tests on cations' vacancies a wider one lowered some states by over 1 eV, and changed the stable charges of 25 of 38, mostly by adding a positive one low in the gap. So at the charges that hold that many holes the energy may be too high, and a stable charge or a level may be missing or wrong.", "Only the nearest neighbours are listed, so longer bonds may be left out."], "caution": "Some of these results are doubtful; see the notes after them.", "structure": {"cell": {"a": 8.741, "b": 3.472, "c": 13.639}, "sites": [["Ge", "4c", 0.0546, 0.25, 0.1631], ["Ge", "4c", 0.1523, 0.25, 0.5518], ["S", "4c", 0.025, 0.25, 0.3962], ["S", "4c", 0.1759, 0.25, -0.0011], ["S", "4c", 0.2664, 0.25, 0.709]], "relaxed_in": "r²SCAN+rVV10", "starting_structure": "a guess, made by putting other elements into another crystal's structure, and relaxing or resizing it with learned potentials"}, "values": {"host_band_gap_eV": 0.99, "stable_charges": [0, -2], "further_charges_may_be_stable": true, "transition_levels": [{"charges": "0/-2", "above_valence_band_eV": 0.53, "below_conduction_band_eV": 0.46}], "formation_energy_with_fermi_level_at_valence_band_top_eV": {"0": 1.84, "-2": 2.89}, "formation_energy_with_fermi_level_in_mid_gap_eV": 1.84, "growth_for_these_energies": {"favours_the_defect": "most", "chemical_potentials_from_elements_at_0_K_eV": {"Ge": 0.0}, "in_equilibrium_with": ["the phases into which the crystal would decompose, in its place", "elemental Ge"]}}, "ground_state": {"method": "r²SCAN+rVV10", "program": "our DFT code", "energy_above_hull_meV_per_atom": 83, "magnetic_order": "none"}, "notes_on_the_results": {"notes": ["Aligned by the mean electrostatic potential, HSE06's valence-band top lies 0.24 eV below r²SCAN+rVV10's, and its conduction-band bottom 0.23 eV above r²SCAN+rVV10's, whose gap is 0.52 eV with the supercell's settings. Unless it is said below, a deep level stays put while those edges move, so its depth changes by that edge's shift.", "The level (0/−2) is where those two charges cross, but the charge −1 may be stable between them, since its hole might trap itself in so polar a crystal, and no distortion that would trap it was calculated. The charge of 0 may not be stable at all, since the state at a charge of −1 may lie lower.", "At a charge of 0, one S atom nearby moves 1.0 Å towards the site, and then has 1 S at 2.11 Å and 1 Ge at 2.34 Å. At a charge of −2, its 3 nearest S (at first 2.42 to 2.48 Å away) move by up to 0.3 Å outwards.", "These energies put the crystal 83 meV per atom above its competing phases of other formulas, so it is taken as level with them, which narrows the chemical potentials' range or fixes them.", "These further numbers aren't settled. A state at a charge of −1 isn't counted, since a carrier might trap itself more deeply. If it is counted, then by r²SCAN+rVV10's own states, at +2, 0, −1 and −2, the metastable (−1/−2) lies 0.20 eV above the valence-band top. A carrier in a wide orbital is counted from its band edge there, and moves with it from r²SCAN to HSE06. The energy of so spread a hole depends on the cell. At its one k-point, the perfect crystal's highest filled level lies 0.16 eV below the valence-band top.", "With the Fermi level at the valence-band top, the formation energy is 3.52 eV at a charge of +2. By these runs that charge is never stable, and in a larger cell the defect may not keep it.", "No growth is in equilibrium with so unstable a crystal. Its own atoms' chemical potentials are on average 0.08 eV higher than those that are used, and one element's may be many times that, which would shift the formation energies, but not the levels.", "The remaining notes are on the crystal's structure and ground state.", "At its size, the gap in r²SCAN+rVV10 is typically 20 to 40% too narrow, by our tests, and can be under half the real one."], "on_the_method": {"known_error": "This sort of defect wasn't checked systematically, but donors' levels deeper than 0.1 eV were 0.4 eV from measured ones on average, and anion vacancies' 0.6 eV; formation energies were 0.5 eV off for Schottky and Frenkel pairs, nearly all in halides, and a like calculation of neutral oxygen vacancies was 0.8 eV off."}}, "run_times": {"this_property": ["Our DFT code, r²SCAN single point, 2 runs (20 atoms): 10 s (20 k-points) and 21 s (96 k-points) on 4 vCPUs.", "Our DFT code, r²SCAN single point with band energies, 2 runs (20 atoms, 60 k-points): 8 s (bands at 26 k-points) and 14 s (bands at 85 k-points) on 16 vCPUs (AMD EPYC).", "Our DFT code, r²SCAN single point with band energies (20 atoms, 60 k-points, bands at 7 k-points): 15 s on 4 vCPUs (AMD EPYC).", "Our DFT code, HSE06 single point with band energies (20 atoms, 32 k-points, bands at 5 k-points): 3.5 min on 32 vCPUs (AMD EPYC).", "Our DFT code, r²SCAN single point with band energies (20 atoms, 72 k-points, bands at 4 k-points): 23 s on 4 vCPUs (Intel Xeon).", "Our DFT code, r²SCAN DFPT Γ-point phonons, permittivity and Born charges with their ground state (20 atoms, 96 k-points, further k-points of its own for the field's response): 1.8 min on 16 vCPUs (AMD EPYC).", "pydefect, finite-size charge corrections, 15 runs: 2 to 3 s each on 4 vCPUs (AMD EPYC), summing to 32 s.", "Its runs, timed or not, include those on the perfect crystal, and any on an element, but not those behind its hull of competing phases."]}}